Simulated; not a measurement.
{"formula": "Sr5Ir2Ga5", "space_group": "C2/m", "property": "orbital make-up of the electronic states", "method": {"name": "r²SCAN, with Löwdin's projections of the states", "program": "our DFT code", "known_error": "In our tests on 61 crystals, our DFT code and VASP agreed within 0.05 eV on a centre and 1 point on a share nine times in ten, but another choice of orbitals often changes a share by 10 to 60% of itself, and typically moves a centre by 0.1 eV, or by 0.3 for an early metal's d and 0.7 for a metal's p."}, "notes": ["Our DFT code projects the states on free atoms' orbitals, made orthogonal by Löwdin's method, and our own script averages over energy, so counts and shares are approximate.", "A shell's centre is the mean energy of the middle 80% of its filled states, over all its element's atoms, and its marks are the means around their 10% and 90% points. Its count includes its share of the bonds, so a formally empty shell has one too.", "Energies are from the Fermi level, and states are counted down to −12 eV, or −17 for Ga 4s and Ga 4p. A shell may have gaps between its marks, so its centre is a mean and needn't be a level. Weight in a distant band can pull a mark far out, and the centre too.", "Densities of states are of both spins, and are converged to about 5%, except beside narrow peaks and in dips. Those at the Fermi level are averaged over about 0.1 eV, so beside a steep edge they take in its tail.", "The rest of the states lies in shells that aren't named, such as most elements' outer s, or in no orbital, as between the atoms. Most metals' empty p shells aren't projected on, so their neighbours' counts and shares take in part of that weight.", "The empty d shell of Sr is projected on for the shares, and not for the counts.", "The d shell of Sr is wide enough to take in part of the neighbours' states, so its weight at the Fermi level can be too high.", "These states are calculated without spin–orbit coupling, which would split Ir 5d."], "values": {"filled_shells": {"Ir 5d": {"electrons_per_atom": 8.4, "centre_eV": -2.44, "lower_mark_eV": -3.7, "upper_mark_eV": -1.4}, "Ga 4s": {"electrons_per_atom": 1.5, "centre_eV": -6.15, "lower_mark_eV": -7.6, "upper_mark_eV": -2.5}, "Ga 4p": {"electrons_per_atom": 2.5, "centre_eV": -1.89, "lower_mark_eV": -4.2, "upper_mark_eV": -0.3}}, "states_at_the_fermi_level_per_eV_per_atom": 0.7, "mean_states_per_eV_per_atom_in_ranges_from_the_fermi_level": {"−1.5 to 0 eV": 0.52, "−0.3 to 0 eV": 0.56, "0 to 0.3 eV": 0.8, "0 to 1.5 eV": 0.68}, "shares_at_the_fermi_level_percent": {"Ga 4p": 50, "Sr 4d": 28, "Ir 5d": 12, "Ga 4s": 2, "the rest": 8}, "states_at_the_fermi_level_per_eV_per_atom_of_its_element": {"Sr 4d": 0.48, "Ir 5d": 0.5, "Ga 4s": 0.035, "Ga 4p": 0.84}}, "structure": {"cell": {"a": 16.265, "b": 4.254, "c": 11.965, "beta": 126.73}, "sites": [["Sr", "2a", 0, 0, 0], ["Sr", "4i", 0.3067, 0, 0.4242], ["Sr", "4i", 0.3778, 0, 0.1805], ["Ir", "4i", 0.3923, 0, 0.7414], ["Ga", "2c", 0, 0, 0.5], ["Ga", "4i", 0.0675, 0, 0.316], ["Ga", "4i", 0.2956, 0, 0.838]], "relaxed_in": "r²SCAN", "starting_structure": "a calculated one from the Alexandria database"}, "ground_state": {"method": "r²SCAN", "program": "our DFT code", "energy_above_hull_meV_per_atom": 109, "magnetic_order": "none"}, "notes_on_the_results": {"notes": ["Within 1.5 eV of the Fermi level the density of states, per eV and atom and averaged over about 0.1 eV, is highest (0.85) at +0.25 eV. Within 1.5 eV of the Fermi level it is lowest (0.37) at −1.00 eV."]}, "run_times": {"this_property": ["Our DFT code, r²SCAN single point with density of states, 2 runs (12 atoms, 9×9×9 k-mesh, 16×16×16 k-mesh for the density of states): 14 to 17 min each on 16 vCPUs (Intel Xeon).", "Of these, the runs added for the analysis of the shells (methods run: r²SCAN) used 3.8 vCPU-hours.", "Of these, the runs added for the analysis of the Fermi level (methods run: r²SCAN) used 4.6 vCPU-hours.", "A calculation may also rest on runs that weren't added for it."]}}